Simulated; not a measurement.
{"formula": "BaPbSnBr6", "space_group": "P4_2nm", "property": "orbital make-up of the electronic states", "method": {"name": "r²SCAN+rVV10, with Löwdin's projections of the states", "program": "our DFT code", "known_error": "In our tests on 61 crystals, our DFT code and VASP agreed within 0.05 eV on a centre and 1 point on a share nine times in ten, but another choice of orbitals often changes a share by 10 to 60% of itself, and typically moves a centre by 0.1 eV, or by 0.3 for an early metal's d and 0.7 for a metal's p."}, "notes": ["Our DFT code projects the states on free atoms' orbitals, made orthogonal by Löwdin's method, and our own script averages over energy, so counts and shares are approximate.", "A shell's centre is the mean energy of the middle 80% of its filled states, over all its element's atoms, and its marks are the means around their 10% and 90% points. Its count includes its share of the bonds, so a formally empty shell has one too.", "Energies are from the valence-band top, and states are counted down to −17 eV. A shell may have gaps between its marks, so its centre is a mean and needn't be a level. Weight in a distant band can pull a mark far out, and the centre too.", "The shares of the highest filled and the lowest empty state are means over any states that are degenerate with them. Those within 0.3 eV can differ, since a flatter band nearby can outweigh that state.", "The rest of the states lies in shells that aren't named, such as most elements' outer s, or in no orbital, as between the atoms. Most metals' empty p shells aren't projected on, so their neighbours' counts and shares take in part of that weight.", "The empty d shell of Ba is projected on for the shares, and not for the counts.", "The d shell of Ba is wide enough to take in part of the neighbours' states, so its weight in the filled states can be too high.", "These states are calculated without spin–orbit coupling, which would split Ba 5p, Br 4p, Pb 6p and Sn 5p.", "The remaining notes are on the crystal's structure and ground state.", "Without spin–orbit coupling, the gap in r²SCAN+rVV10 of a halide of Tl or Pb is typically about 10% too narrow.", "With spin–orbit coupling a gap in r²SCAN+rVV10 is usually too narrow, so it needn't be nearer the real one than the gap without."], "structure": {"cell": {"a": 7.14, "c": 13.917}, "sites": [["Ba", "2a", 0, 0, 0], ["Pb", "2a", 0, 0, 0.332], ["Sn", "2a", 0, 0, 0.6676], ["Br", "4c", 0.1871, 0.1871, 0.5024], ["Br", "4c", 0.2016, 0.2016, 0.8218], ["Br", "4c", 0.2063, 0.2063, 0.1757]], "relaxed_in": "r²SCAN+rVV10", "starting_structure": "a calculated one from the Alexandria database"}, "values": {"filled_shells": {"Ba 5p": {"electrons_per_atom": 6.0, "centre_eV": -12.29, "lower_mark_eV": -12.9, "upper_mark_eV": -12.3}, "Pb 6s": {"electrons_per_atom": 2.0, "centre_eV": -7.06, "lower_mark_eV": -8.4, "upper_mark_eV": -1.3}, "Pb 6p": {"electrons_per_atom": 1.3, "centre_eV": null, "lower_mark_eV": null, "upper_mark_eV": -2.3}, "Sn 5s": {"electrons_per_atom": 2.0, "centre_eV": -5.0, "lower_mark_eV": -7.4, "upper_mark_eV": -0.4}, "Sn 5p": {"electrons_per_atom": 1.4, "centre_eV": null, "lower_mark_eV": null, "upper_mark_eV": -2.6}, "Br 4p": {"electrons_per_atom": 5.5, "centre_eV": -2.22, "lower_mark_eV": -3.7, "upper_mark_eV": -1.3}}, "shares_within_0.3_eV_of_the_valence_band_top_percent": {"Br 4p": 65, "Sn 5s": 24, "Pb 6s": 5, "Ba 5d": 2, "Pb 6p": 1, "the rest": 2}, "shares_within_0.3_eV_of_the_conduction_band_bottom_percent": {"Sn 5p": 37, "Pb 6p": 36, "Br 4p": 10, "Ba 5d": 4, "the rest": 13}, "shares_of_the_highest_filled_state_percent": {"Br 4p": 67, "Sn 5s": 22, "Pb 6s": 8, "the rest": 2}, "shares_of_the_lowest_empty_state_percent": {"Sn 5p": 37, "Pb 6p": 32, "Ba 5d": 10, "Br 4p": 9, "the rest": 13}}, "ground_state": {"method": "r²SCAN+rVV10", "program": "our DFT code", "energy_above_hull_meV_per_atom": 92, "magnetic_order": "none"}, "notes_on_the_results": {"notes": ["Part of Pb 6p lies far down, among the s bands, which pull its lower mark down to −14.6 eV, and can pull its centre too, which comes out at −4.46 eV, so neither is given as a value.", "Part of Sn 5p lies far down, among the s bands, which pull its lower mark down to −14.6 eV, and can pull its centre too, which comes out at −4.47 eV, so neither is given as a value.", "The highest energy at which Ba 5p holds most of the states is −12.25 eV, and the next band begins 4.30 eV above that."]}, "run_times": {"this_property": ["Our DFT code, r²SCAN+rVV10 single point with density of states, 2 runs (18 atoms, 48 k-points, 256-point k-mesh for the density of states): 63 to 95 s each on 16 vCPUs (Intel Xeon).", "Of these, the runs added for the analysis of the shells (methods run: r²SCAN+rVV10) used 25 vCPU-minutes.", "Of these, the runs added for the analysis of the band edges (methods run: r²SCAN+rVV10) used 17 vCPU-minutes.", "A calculation may also rest on runs that weren't added for it."]}}